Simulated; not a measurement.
{"material": "amorphous As₃₉Se₅₅S₆", "family": "selector and phase-change alloys", "design": {"base": "Se", "second": "As", "second_percent": 39, "third": "S", "third_percent": 6, "fourth": null, "fourth_percent": 0}, "nominal_atomic_percent": {"As": 39.0, "S": 6.0, "Se": 55.0}, "method": "One cell of this glass, which learned potentials quenched from the melt and DFT then relaxed. One cell's values scatter about the glass's. The melts were cooled under a load, which was chosen to bring six trial glasses near their measured densities. So fast a quench leaves more disorder than a real glass has, and the composition may really crystallise or unmix. VASP then calculated the cells in r²SCAN+rVV10 at one k-point, without spin. A cell counts as relaxed if no force is over 0.15 eV/Å. A learned potential proposes how the ions follow a strain or a field, and directions in which it slides are pinned. That can leave one cell's modulus a fifth too high. The moduli are Voigt's averages, an upper bound. Neighbours are counted within 0.4 Å of the sum of their covalent radii but not across four-membered rings, and their means are over the atoms. The mean bond length averages each kind of bond's median. The formation energy is from the elements' crystals and molecules, whose runs had their own cutoff and k-meshes, with no correction. The electrons' responses are plain r²SCAN's. The spectrum is of independent electrons on a finer mesh, with the empty bands raised by HSE06's shift. Tauc's line is fitted where α is 100,000 to 400,000 per cm. The index is at 1550 nm, from that spectrum alone. The index leaves out the defects' absorption, below the Tauc gap or under 0.25 eV in r²SCAN. A nearly gapless cell's index can be a fifth from the others'.", "check_against_measurements": {"summary": "Against measurements on chalcogenide films and glasses, this method's mean error, and its root-mean-square error in a change, were: density 3% low and 4% (32 cases, and 1 with no value); Young's modulus 14% low and 20% (32 cases); index 7% high and 11% (18 cases); dielectric constant κ 4% high and 24% (8 cases, and 2 with no value); Tauc gap 22% low and 29% (27 cases). Over amorphous materials of all sorts, they were 1% high and 2% for 50 bond lengths, and 1% high and 13% for 53 coordination numbers. Between like materials the Tauc gap did no better than predicting no change. There were too few cases to judge dielectric constant κ. No formation energy or thermal conductivity was compared.", "properties": {"density": {"bar": "met", "least_change_taken_as_resolved": "10%"}, "Young's modulus": {"bar": "missed, with an error in a change of 20%, against a bar of 13% and 44% for predicting no change", "least_change_taken_as_resolved": "22%"}, "refractive index": {"bar": "missed, with an error in a change of 11%, against a bar of 3.5% and 22% for predicting no change", "least_change_taken_as_resolved": "13%"}, "mean bond length": {"bar": "missed, with an error in a change of 2.7% among films, against a bar of 2% and 22% for predicting no change", "least_change_taken_as_resolved": "4%"}, "mean coordination number": {"bar": "missed, with an error in a change of 13% (15% among films), against a bar of 10% and 69% for predicting no change", "least_change_taken_as_resolved": "17%"}}, "failed": {"Tauc gap, between like materials": "an error in a change of 29%, against a bar of 9% and 24% for predicting no change"}}, "atoms_in_the_cell": {"As": 38, "S": 6, "Se": 54}, "density_g_per_cm3": 4.283, "youngs_modulus_gpa": 14.102, "mean_coordination": 2.408, "mean_bond_length_angstrom": 2.415, "formation_energy_ev_per_atom": -0.031, "bulk_modulus_gpa": 11.725, "shear_modulus_gpa": 5.426, "failures": [], "structure_from_the_learned_potential": {"cubic_cell_side_angstrom": 14.223, "positions_angstrom": {"As": [[2.84, 9.151, 6.371], [12.934, 2.067, 5.377], [9.867, 11.611, 2.766], [11.359, 5.177, 4.675], [10.062, 7.498, 2.964], [4.661, 10.18, 0.925], [5.862, 1.375, 6.061], [7.504, 7.891, 8.027], [1.734, 4.634, 4.011], [13.807, 6.988, 5.737], [4.52, 6.085, 2.801], [6.956, 6.355, 4.999], [1.659, 13.572, 6.941], [5.703, 2.899, 1.86], [7.283, 4.012, 9.019], [12.485, 12.425, 4.857], [10.645, 4.235, 9.583], [2.54, 11.595, 12.718], [0.161, 10.289, 8.309], [12.62, 9.671, 11.28], [4.464, 1.295, 13.023], [4.375, 12.444, 5.851], [7.715, 3.902, 12.118], [9.797, 12.093, 10.824], [10.271, 13.808, 14.141], [7.713, 10.411, 13.192], [4.168, 5.072, 10.117], [3.4, 1.867, 8.689], [8.394, 1.409, 3.917], [13.404, 2.303, 9.087], [0.365, 13.3, 10.127], [11.683, 8.241, 8.236], [11.712, 4.711, 13.18], [9.795, 7.656, 13.521], [0.271, 6.825, 12.388], [3.706, 8.325, 11.616], [8.721, 9.879, 5.335], [5.571, 10.844, 4.258]], "S": [[11.404, 3.009, 4.026], [13.836, 13.571, 7.989], [2.237, 9.954, 11.159], [2.438, 10.521, 0.449], [6.456, 2.652, 10.654], [5.16, 11.937, 2.316]], "Se": [[7.655, 7.713, 3.081], [11.45, 0.177, 5.704], [7.552, 5.838, 10.61], [1.525, 2.28, 12.474], [9.883, 2.981, 11.502], [0.611, 13.343, 4.559], [4.097, 10.827, 7.589], [8.827, 9.928, 7.741], [13.824, 5.446, 0.014], [7.884, 10.592, 10.816], [12.072, 12.6, 2.509], [11.032, 7.962, 10.534], [11.106, 2.223, 8.281], [13.476, 8.817, 13.333], [9.791, 5.493, 0.337], [0.738, 10.318, 5.952], [14.103, 7.9, 8.679], [5.868, 8.132, 6.261], [0.157, 1.217, 3.586], [5.62, 5.124, 0.858], [13.269, 0.851, 11.039], [13.22, 6.155, 3.46], [2.164, 1.69, 6.604], [6.019, 13.493, 7.246], [8.757, 6.323, 6.679], [12.013, 10.646, 8.061], [9.17, 12.253, 5.043], [12.211, 2.759, 0.273], [2.174, 6.137, 2.181], [1.092, 0.985, 0.194], [6.551, 1.584, 14.194], [4.16, 4.19, 4.28], [3.522, 9.532, 4.087], [2.541, 6.889, 13.189], [6.145, 0.458, 3.827], [8.165, 2.058, 6.275], [5.363, 11.286, 13.134], [10.455, 9.028, 1.17], [8.829, 13.834, 12.19], [7.386, 8.032, 13.431], [12.558, 5.17, 6.767], [3.262, 7.222, 9.488], [3.233, 14.185, 0.456], [5.223, 4.651, 7.962], [11.167, 11.116, 12.559], [2.163, 3.715, 9.627], [1.805, 6.06, 5.947], [8.515, 13.127, 1.435], [2.681, 13.989, 9.769], [7.803, 3.513, 2.861], [3.404, 3.422, 13.39], [10.077, 1.85, 0.73], [10.913, 9.037, 4.69], [12.986, 4.387, 10.25]]}}, "structure_relaxed_by_dft": {"cubic_cell_side_angstrom": 14.148, "positions_angstrom": {"As": [[2.843, 9.065, 6.257], [12.949, 2.104, 5.253], [9.686, 11.639, 2.816], [11.284, 5.206, 4.594], [10.09, 7.528, 3.001], [4.404, 10.109, 0.804], [5.837, 1.414, 5.977], [7.31, 7.85, 7.926], [1.51, 4.692, 3.877], [13.739, 6.992, 5.833], [4.489, 5.919, 2.959], [6.883, 6.271, 4.851], [1.699, 13.394, 6.97], [5.828, 2.876, 1.876], [7.217, 4.072, 8.961], [12.436, 12.374, 4.881], [10.551, 4.258, 9.616], [2.42, 11.581, 12.607], [0.068, 10.149, 8.17], [12.597, 9.452, 11.267], [4.483, 1.324, 13.009], [4.363, 12.357, 5.705], [7.513, 4.098, 12.117], [9.842, 11.875, 10.84], [10.307, 13.738, 14.11], [7.573, 10.264, 13.36], [4.048, 5.086, 9.963], [3.376, 1.831, 8.598], [8.474, 1.342, 3.936], [13.267, 2.223, 9.092], [0.355, 13.124, 10.095], [11.426, 8.141, 8.211], [11.861, 4.798, 13.209], [9.784, 7.538, 13.57], [0.603, 6.744, 12.345], [3.766, 8.414, 11.322], [8.683, 9.884, 5.322], [5.541, 10.75, 4.094]], "S": [[11.401, 3.054, 3.913], [13.77, 13.448, 7.924], [2.096, 9.908, 11.042], [2.188, 10.608, 0.452], [6.354, 2.774, 10.655], [5.115, 11.858, 2.168]], "Se": [[7.674, 7.686, 3.026], [11.433, 0.247, 5.673], [7.364, 5.955, 10.508], [1.597, 2.201, 12.34], [9.746, 3.198, 11.627], [0.635, 13.22, 4.472], [4.075, 10.749, 7.475], [8.617, 9.905, 7.739], [14.123, 5.255, 14.135], [7.872, 10.506, 10.974], [11.953, 12.443, 2.521], [10.869, 7.859, 10.522], [10.961, 2.2, 8.362], [13.349, 8.476, 13.313], [10.028, 5.447, 0.607], [0.668, 10.151, 5.822], [13.855, 7.753, 8.585], [5.767, 8.054, 6.082], [0.213, 1.167, 3.476], [5.624, 5.132, 0.953], [13.181, 0.722, 11.028], [13.122, 6.282, 3.449], [2.164, 1.577, 6.515], [5.921, 13.449, 7.179], [8.613, 6.275, 6.606], [11.839, 10.545, 8.006], [9.193, 12.266, 5.158], [12.34, 2.703, 0.159], [2.192, 6.3, 2.217], [1.142, 1.012, 0.198], [6.652, 1.692, 14.046], [3.881, 3.916, 4.147], [3.426, 9.572, 3.955], [2.876, 7.043, 13.139], [6.216, 0.421, 3.772], [8.134, 2.068, 6.282], [5.066, 11.043, 12.855], [10.412, 9.059, 1.182], [9.093, 13.84, 12.051], [7.366, 7.878, 13.527], [12.393, 5.165, 6.749], [3.007, 7.161, 9.324], [3.306, 0.129, 0.663], [5.153, 4.594, 7.835], [11.286, 11.003, 12.58], [2.087, 3.675, 9.421], [1.76, 5.93, 5.945], [8.45, 13.26, 1.469], [2.677, 13.837, 9.666], [7.948, 3.473, 2.869], [3.399, 3.465, 13.217], [10.21, 1.869, 0.727], [10.885, 9.077, 4.753], [12.887, 4.295, 10.297]]}}, "run_times": ["melt and quench on a learned NEP in LAMMPS, and an anneal on PET-MAD-S 1.6, 6 runs (98 to 102 atoms): 740 to 1,460 s each on 4 vCPUs (AMD EPYC, Intel Xeon).", "r²SCAN+rVV10 relaxation in VASP, 6 runs (98 to 102 atoms): 590 to 2,590 s each on 16 vCPUs (AMD EPYC, Intel Xeon).", "r²SCAN response to a field in VASP, 4 runs (98 to 102 atoms): 1,636 to 4,001 s each on 16 vCPUs (AMD EPYC).", "r²SCAN+rVV10 force constants in VASP, 4 runs (98 to 102 atoms): 665 to 765 s each on 16 vCPUs (AMD EPYC).", "r²SCAN+rVV10 elastic constants in VASP, 6 runs (98 to 102 atoms): 695 to 1,268 s each on 16 vCPUs (AMD EPYC, Intel Xeon).", "HSE06 levels in VASP, 4 runs (98 to 102 atoms): 170 to 254 s each on 16 vCPUs (AMD EPYC, Intel Xeon).", "r²SCAN optical spectrum in VASP, 4 runs (98 to 102 atoms): 418 to 776 s each on 16 vCPUs (AMD EPYC, Intel Xeon)."]}